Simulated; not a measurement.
{"formula": "Cs5H3At2", "space_group": "C2/m", "property": "refractive index and optical absorption", "method": {"name": "r²SCAN+rVV10 by independent particles, moved to HSE06's gap, without excitons, local fields, phonons or spin–orbit coupling", "program": "dft", "known_error": "In our tests on 54 crystals with direct gaps over 1.2 eV, it missed the refractive index measured below the gap by 3% on average, while Abbe numbers were about a quarter too high, and absorption near the edge was often only half the measured."}, "notes": ["If p, d or f levels of At form a band edge, spin–orbit coupling mixes them, which can brighten a weak or forbidden transition, though not one that parity forbids, and can shrink the spread between polarisations.", "The onsets rest on HSE06's gap, which is too narrow in such halides, and leave out excitons, which lower a real edge and so take back part of that error. In our tests on five, that gap lay from 1.5 eV under the measured edge of absorption to 0.3 above it.", "Coordinates of k are in the reciprocal axes of the conventional cell.", "The remaining notes are on the crystal's structure and ground state.", "Nearly all the compounds of At from which the hull is built are copies of like elements' compounds, so a missing competing phase is likelier than usual.", "Spin–orbit coupling, left out unless a result names it, is strong in At. In our r²SCAN tests it raised four astatides' formation energies by 0.2 eV per At atom, lowered KAtF₄'s by as much, and narrowed the astatides' gaps by up to 0.9 eV.", "The gap in r²SCAN+rVV10 is typically 20 to 30% too narrow, by our tests."], "values": {"refractive_index_at_long_wavelengths": 1.73, "electronic_permittivity": 3.0, "refractive_index_at_589_nm": 1.78, "refractive_index_at_589_nm_by_polarisation": {"along c": 1.78, "along b": 1.78, "perpendicular to the bc plane": 1.79}, "birefringence_at_long_wavelengths": 0.01, "birefringence_at_589_nm": 0.012, "abbe_number": 20, "onset_of_direct_absorption_at_1_per_μm_eV": 3.81, "onset_above_band_gap_eV": 0.14, "onset_of_direct_absorption_at_10_per_μm_eV": 4.31, "direct_absorption_at_589_nm_per_μm": 0, "efficiency_of_an_ideal_solar_cell_0.5_μm_thick_by_direct_absorption_percent": 0.2}, "structure": {"cell": {"a": 16.906, "b": 5.069, "c": 12.035, "beta": 124.05}, "sites": [["Cs", "2a", 0, 0, 0], ["Cs", "4i", 0.0691, 0, 0.4051], ["Cs", "4i", 0.3136, 0, 0.1751], ["H", "2d", 0, 0.5, 0.5], ["H", "4i", 0.1172, 0, 0.8792], ["At", "4i", 0.324, 0, 0.73]], "relaxed_in": "r²SCAN+rVV10", "starting_structure": "a guess, made by putting other elements into another crystal's structure, with its cell estimated from like compounds, by learned potentials and a fit to DFT's volumes"}, "ground_state": {"method": "r²SCAN+rVV10", "program": "dft", "energy_above_hull_meV_per_atom": 37, "magnetic_order": "none"}, "notes_on_the_results": {"notes": ["Every transition is moved up by 0.69 eV, which makes the least direct gap 3.78 eV, as in HSE06. The band gap in HSE06 is 3.66 eV, and without phonons nothing is absorbed between the two.", "The transition across r²SCAN+rVV10's least direct gap, at the zone-boundary point k = (0.5, 0.5, 0), is weak: its Kane energy 2|p|²/m is 0.57 eV, as a mean over polarisations. The first transition at that point whose mean Kane energy is 1 eV or more lies 1.27 eV higher.", "Some polarisation reaches 1 per μm at 3.79 eV, and at 3.94 eV all of them do, a spread of 0.15 eV. The first polarisation lies along b and the last at 5° from c, 90° apart.", "Up to 11 eV, the mean ε₂, smoothed by 0.1 eV, has peaks of 1.7 at 4.9 eV, 4.2 at 6.2 eV and 3.0 at 8.6 eV."]}, "run_times": {"this_property": ["HSE06 single point with band energies (10 atoms, 24 k-points, bands at 4 k-points): 47 s on 16 vCPUs (Intel Xeon).", "r²SCAN+rVV10 single point with independent-particle optics, 2 runs (10 atoms, 48 k-points): 46 s (1 k-point for the optics, 28 empty bands) and 14 min (71 empty bands, k·p interpolation between the k-points) on 4 vCPUs (Intel Xeon).", "Together these used 73 vCPU-minutes."]}}